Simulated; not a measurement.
{"formula": "Ag", "space_group": "P6_3/mmc", "property": "surface energy and work function", "of": {"face": "(1 0 -1 0)", "termination": "Ag, with 2 Ag at 0.84 Å beneath it as cut"}, "method": {"name": "r²SCAN on a slab", "program": "dft", "known_error": "In our r²SCAN tests, work functions were 0.2 eV too low on average and up to 0.7 (37 faces of 16 crystals), and five elements' mean surface energies within 21% of measurement; compounds' are untested."}, "notes": ["The surface stress is rough: in our test on one face of a metal, it went from 0.8 to 1.9 N/m with the mesh and the thickness.", "The cut breaks 43.5 Ag–Ag (2.90 to 2.91 Å) bonds per nm², for the two new faces together.", "The slab is bare and stoichiometric. A learned potential (PET-OMat) chose its cut and starting positions, from which r²SCAN relaxed it. A reconstruction may have been missed, and no other thickness was tried."], "values": {"surface_energy_J_per_m2": 0.96, "work_function_eV": 4.35, "tensile_surface_stress_averaged_over_directions_N_per_m": 1.0, "outer_atoms_move_out_from_slab_middle_A": {"Ag": -0.14}}, "measured": ["Measured on Ag (Fm-3m): mean surface energy 1.14 J/m² (crystal-vapour).", "Measured on Ag (Fm-3m): mean surface energy 1.14 J/m².", "Measured on Ag (fcc, Fm-3m): work function 4.26 eV.", "Measured on Ag (fcc, Fm-3m): work function 4.31 eV (thermal work function).", "Measured on Ag (Fm-3m): work function 4.46 eV."], "structure": {"cell": {"a": 2.9, "c": 9.504}, "sites": [["Ag", "2a", 0, 0, 0], ["Ag", "2c", "1/3", "2/3", 0.25]], "relaxed_in": "r²SCAN", "starting_structure": "a calculated one from the Materials Project", "slab": {"atoms": 24, "thickness_A": 15.1, "surface_cell": {"a": 2.9, "b": 9.5, "gamma": 90.0}}}, "ground_state": {"method": "r²SCAN", "program": "dft", "energy_above_hull_meV_per_atom": 0, "magnetic_order": "none"}, "run_times": {"this_property": ["The learned potential PET-OMat, first guess at the structure, which DFT may not use (4 atoms): 12 s on 4 vCPUs (AMD EPYC).", "The learned potential PET-OMat, screening and relaxations of candidate slabs, 3 runs (at most 112 atoms): from 28 s (1 face) to 2.3 min (14 faces) on 16 vCPUs (AMD EPYC), summing to 3.5 min.", "r²SCAN relaxation in a fixed cell (8 atoms, 169 k-points, cell with vacuum, 4 steps): 19 s on 4 vCPUs (AMD EPYC).", "r²SCAN relaxation in a fixed cell, 3 runs (cell with vacuum): from 30 s (24 atoms, 52 k-points, 4 steps) to 88 s (48 atoms, 26 k-points, 3 steps) on 16 vCPUs (AMD EPYC), summing to 3.1 min.", "r²SCAN single point, 5 runs: from 11 s (4 atoms, 2,527 k-points) to 1.9 min (8 atoms, 1,539 k-points) on 4 vCPUs (AMD EPYC), summing to 4.1 min.", "r²SCAN single point, 3 runs (cell with vacuum): from 39 s to 1.8 min (both of those: 24 atoms, 114 k-points) on 16 vCPUs (AMD EPYC), summing to 3.6 min.", "Together these used 3.0 vCPU-hours.", "These runs were for 4 cuts of its faces together."]}}